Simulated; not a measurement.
{"formula": "Ir2AgSn4", "space_group": "R-3m", "property": "optical response and colour of a metal", "method": {"name": "r²SCAN", "program": "dft", "known_error": "In our tests on 21 metals, its reflectance near 633 nm missed the measured one by 4 percentage points in the median, but by 19 to 28 in copper, TiN and AuAl₂, and in an earlier test by 38 in VN."}, "notes": ["The spectrum is that of independent particles, without local fields or spin–orbit coupling. The free electrons' damping isn't calculated, but taken as 0.1 eV. The transitions between bands are smeared by 0.1 eV, and their lifetimes, which would smooth peaks and dips, are left out.", "A reflectance is a flat surface's at normal incidence, and the colour is that of its mirror reflection in daylight. They and ε are means over polarisations. The film is free-standing and has that mean ε, and the sunlight is AM1.5G. The sphere is far smaller than the wavelength, and a value for a range is a mean over photon energy.", "The lowest plasmon is taken as the first energy at which ε₁ rises through zero with an ε₂ under 2, or under 5 if that zero is sharp. The strongest peak of energy loss can lie far higher. Over 8 eV ε₁ often grazes zero, so the plasmon can be many eV wide, and another zero could have counted. Its energy hasn't been tested against measurement."], "values": {"unscreened_plasma_energy_of_free_electrons_eV": 5.37, "least_unscreened_plasma_energy_over_polarisations_eV": 2.92, "polarisation_of_plasmon_and_onset": "across c", "lowest_plasmon_eV": 15.18, "interband_onset_eV": null, "reflectance_percent": {"450 nm": 48, "550 nm": 50, "633 nm": 51, "650 nm": 52}, "permittivity_at_633_nm": {"ε1": -1.7, "ε2": 12}, "interband_ε2": {"0.5 eV": 60, "0.75 eV": 36, "1 eV": 23, "1.25 eV": 22, "1.5 eV": 19, "2 eV": 12, "3 eV": 12, "5 eV": 7.9}, "plasmonic_quality_−ε1/ε2_at_633_nm": 0.14, "colour_CIELAB": {"L*": 76, "a*": -1, "b*": 1, "C*": 2}, "sunlight_absorbed_by_an_opaque_piece_percent": 41, "daylight_through_a_10_nm_film_percent": 32, "width_of_hyperbolic_range_eV": 0.0, "absorption_of_a_small_sphere_in_water_um2_per_um3": {"400 to 700 nm": 17, "700 to 1350 nm": 5.4}, "mean_interband_ε2_from_800_to_2500_nm": 30}, "structure": {"cell": {"a": 4.31, "c": 28.085}, "sites": [["Ir", "6c", 0, 0, 0.0992], ["Ag", "3a", 0, 0, 0], ["Sn", "6c", 0, 0, 0.1986], ["Sn", "6c", 0, 0, 0.3912]], "relaxed_in": "r²SCAN", "starting_structure": "a calculated one from the Alexandria database"}, "ground_state": {"method": "r²SCAN", "program": "dft", "energy_above_hull_meV_per_atom": 67, "magnetic_order": "none"}, "notes_on_the_results": {"notes": ["The free electrons' plasma energy is 5.37 eV (6.2 across c and 2.9 along c). The plasmon is given for light polarised across c, where the crystal conducts best. That polarisation's ε₁ first rises through zero at 4.55 eV, but with an ε₂ of 6.6 that is too damped to count as a plasmon. The lowest zero that is sharp, or has little loss, is the plasmon at 15.18 eV.", "Up to 8 eV, the mean ε₂ of the transitions between bands has local peaks of 61 at 0.5 eV and 9.6 at 5.8 eV. For light polarised across c, the ε₂ of the transitions between bands is already over 1 at 0.3 eV, the lowest energy that is looked at, so no onset is given. A clear window, in which it stays under 1 just above the plasmon, is looked for only where the plasmon lies under 5 eV.", "At 633 nm, by axis, ε is −5.8 + 13i across c and 6.6 + 10i along c. Depending on the polarisation, it reflects 58% across c and 36% along c, a contrast of 21 points by the unrounded values.", "The absorption of a small sphere of it in water has no strong, clear peak between 0.5 and 5 eV, but rises to 60 μm² per μm³ by 5 eV. The sphere's plasmon needs ε₁ near −3.5 and a small ε₂.", "From 0.86 eV to 4.23 eV, ε₁ is negative for one polarisation and positive for another, and that is the widest of several such stretches. But to count as hyperbolic it has to be larger in size than ε₂ in both, and no such range is 0.05 eV wide. Within that stretch it comes nearest at 1.91 eV, where ε is −7.0 + 13i across c and 5.4 + 10i along c."]}, "run_times": {"this_property": ["r²SCAN single point with independent-particle optics (7 atoms, 400 k-points, 110 bands, k·p interpolation between the k-points): 90 s on 4 vCPUs (Intel Xeon)."]}}